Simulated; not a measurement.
{"formula": "Na3Nd2ErTe6", "space_group": "C2/m", "property": "refractive index and optical absorption", "method": {"name": "r²SCAN+rVV10 by independent particles, moved to HSE06's gap, without excitons, local fields, phonons or spin–orbit coupling", "program": "our DFT code", "known_error": "We have no test with 4f electrons held in the core, and in our tests on 54 other crystals with direct gaps over 1.2 eV, it missed the refractive index measured below the gap by 3% on average."}, "notes": ["If p, d or f levels of Te form a band edge, spin–orbit coupling mixes them, which can brighten a weak or forbidden transition, though not one that parity forbids. The 4f electrons of Nd and Er are held in the core, so every transition from or to them is missing, and the real crystal can absorb light below these onsets.", "The onsets share the error of HSE06's gap. In our tests on six semiconductors with 4f electrons in the core, HSE06's gap was narrower than the measured one, mostly an edge of absorption, by 0.35 eV on average and by up to 0.6.", "Coordinates of k are in the reciprocal axes of the conventional cell.", "The remaining notes are on the crystal's structure and ground state.", "Nd and Er are calculated as trivalent, with their 4f electrons held in the core, so those moments and levels are left out. Their PAW files are pslibrary's, regenerated with an added f projector that was set by agreement with VASP.", "The gap in r²SCAN+rVV10 is typically 20 to 30% too narrow, by our tests.", "With spin–orbit coupling a gap in r²SCAN+rVV10 is usually too narrow, so it needn't be nearer the real one than the gap without.", "The ground state's values with spin–orbit coupling are our DFT code's without it, plus the changes that VASP finds in r²SCAN, since our DFT code can't add it with our PAW files that hold 4f electrons in the core."], "caution": "Some of these results are doubtful; see the notes after them.", "values": {"refractive_index_at_long_wavelengths": 2.64, "electronic_permittivity": 6.95, "refractive_index_at_589_nm": 3.01, "refractive_index_at_589_nm_by_polarisation": {"perpendicular to the ab plane": 2.78, "along b": 3.11, "along a": 3.12}, "birefringence_at_long_wavelengths": 0.177, "birefringence_at_589_nm": 0.332, "abbe_number": null, "onset_of_direct_absorption_at_1_per_μm_eV": 2.72, "onset_above_band_gap_eV": 0.99, "onset_of_direct_absorption_at_10_per_μm_eV": 2.81, "direct_absorption_at_589_nm_per_μm": 0, "efficiency_of_an_ideal_solar_cell_0.5_μm_thick_by_direct_absorption_percent": 5.7}, "structure": {"cell": {"a": 7.731, "b": 13.392, "c": 7.867, "beta": 109.14}, "sites": [["Na", "2a", 0, 0, 0], ["Na", "4g", 0, 0.3304, 0], ["Nd", "4h", 0, 0.1662, 0.5], ["Er", "2d", 0, 0.5, 0.5], ["Te", "4i", 0.2566, 0, 0.7398], ["Te", "8j", 0.2417, 0.338, 0.7396]], "relaxed_in": "r²SCAN+rVV10", "starting_structure": "a calculated one from the Alexandria database"}, "ground_state": {"method": "r²SCAN+rVV10", "program": "our DFT code", "energy_above_hull_meV_per_atom": 3, "magnetic_order_without_4f_moments": "none"}, "notes_on_the_results": {"notes": ["Every transition is moved up by 0.38 eV, which makes the least direct gap 2.33 eV, as in HSE06. The band gap in HSE06 is 1.73 eV, and without phonons nothing is absorbed between the two.", "The transition across r²SCAN+rVV10's least direct gap, at the zone-boundary point k = (0.5, 0.5, −0.5), is forbidden or nearly so: its Kane energy 2|p|²/m is under 0.01 eV. The first transition at that point whose mean Kane energy is 1 eV or more lies 0.44 eV higher.", "Direct absorption that is under 1 per μm, but can still matter in a thick piece, begins at the least direct gap of 2.33 eV.", "The polarisations' onsets lie close together: their spread, from where one reaches 1 per μm to where all do, is 0.06 eV.", "Up to 9 eV, the mean ε₂, smoothed by 0.1 eV, has peaks of 15 at 3.0 eV and 11 at 5.3 eV.", "The mean index rises by 0.5275 from 656 to 486 nm, for an Abbe number of 3.8, which doesn't count, since the crystal absorbs at or near those wavelengths.", "Sunlight (AM1.5G) offers 21.5 mA/cm² above the band gap of 1.73 eV, of which a film 500 nm thick on a mirror, with no reflection at its front, absorbs 4.4 by direct transitions. With only the radiative loss of a perfect absorber with that gap, a film's efficiency would be 5.7%. With so indirect a gap a real film also absorbs with a phonon's help, as silicon does, and could be far more efficient.", "Spin–orbit coupling, which is left out, narrows the least direct gap by an estimated 0.11 eV, and may move the onsets by as much. A solar cell's efficiency could be far from this one.", "The remaining notes are on the crystal's structure and ground state.", "The ground state's band edges weren't searched for again with spin–orbit coupling, so its gap with that may be too wide."]}, "run_times": {"this_property": ["Our DFT code, HSE06 single point with band energies (12 atoms, 36 k-points, bands at 5 k-points): 3.8 min on 16 vCPUs (Intel Xeon).", "Our DFT code, r²SCAN+rVV10 single point with independent-particle optics (12 atoms, 45 k-points, 160 bands, k·p interpolation between the k-points): 3.6 min on 4 vCPUs (Intel Xeon).", "Our DFT code, r²SCAN+rVV10 single point with independent-particle optics (12 atoms, 45 k-points, 1 k-point for the optics, 39 empty bands): 74 s on 4 vCPUs (Intel Xeon).", "Together these used 79 vCPU-minutes."]}}